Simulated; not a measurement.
{"formula": "Ti3Sn", "space_group": "Cmcm", "property": "a calculation that gave no result", "of": {"calculation": "magnetocrystalline anisotropy", "settings": {"functional": "r2SCAN", "self-consistent": false}}, "method": {"name": "magnetocrystalline anisotropy, for the crystal as relaxed in r²SCAN", "program": "dft"}, "notes": ["The remaining notes are on the crystal's structure and ground state.", "r²SCAN can give a metal moments that are too large, or that the real one lacks, and can choose the wrong order."], "caution": "The crystal's structure or ground state is in some doubt; see the notes after the results.", "structure": {"cell": {"a": 5.736, "b": 10.628, "c": 4.739}, "sites": [["Ti", "4c", 0, 0.1826, 0.25], ["Ti", "8g", 0.2365, 0.9283, 0.25], ["Sn", "4c", 0, 0.6667, 0.25]], "relaxed_in": "r²SCAN", "starting_structure": "a calculated one from the Materials Project"}, "ground_state": {"method": "r²SCAN", "program": "dft", "energy_above_hull_meV_per_atom": 5, "magnetic_order": "antiferromagnetic"}, "notes_on_the_results": {"notes": ["The anisotropy is not settled, since the spins' response to spin–orbit coupling could not be solved.", "The remaining notes are on the crystal's structure and ground state.", "The crystal lies 5 meV per atom above another structure of this formula, one built by analogy in space group Pm-3n.", "In its magnetic order, a distortion strains the crystal by up to 0.9% and shifts atoms by up to 0.08 Å, which is averaged out in the structure that is given."]}, "run_times": {"this_calculation": ["r²SCAN single point with force-theorem magnetic anisotropy, stopped by an error (16 atoms, 150 k-points, spin-polarised): 2.6 min on 16 vCPUs (AMD EPYC)."]}}